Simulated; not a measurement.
{"formula": "C18H20O8P2Pb", "space_group": "C2", "property": "band gap", "method": {"name": "HSE06, without phonons or spin–orbit coupling, but for the values that name the coupling", "program": "dft"}, "notes": ["HSE06's band edges were sought on its k-mesh, at points where the ground state's bands lie at or near their edges, and where its own levels pointed to a narrower gap. So a place that symmetry doesn't fix is usually taken from those bands, and is only rough.", "The change that spin–orbit coupling makes to the gap is from HSE06 made self-consistent with it.", "Coordinates of k are in the reciprocal axes of the conventional cell."], "structure": {"cell": {"a": 22.373, "b": 8.445, "c": 5.094, "beta": 99.48}, "sites": [["Pb", "2a", 0, 0.0107, 0], ["H", "4c", 0.0296, 0.6281, 0.3354], ["H", "4c", 0.055, 0.4945, 0.7915], ["H", "4c", 0.0841, 0.1065, 0.5621], ["H", "4c", 0.1053, 0.6154, 0.2972], ["H", "4c", 0.1308, 0.4837, 0.7545], ["H", "4c", 0.1527, 0.3311, 0.1583], ["H", "4c", 0.1788, 0.6815, 0.0515], ["H", "4c", 0.1798, 0.9749, 0.3634], ["H", "4c", 0.2089, 0.4839, 0.5423], ["H", "4c", 0.2094, 0.1824, 0.8635], ["C", "4c", 0.0727, 0.3282, 0.5088], ["C", "4c", 0.0756, 0.6244, 0.4471], ["C", "4c", 0.0848, 0.4864, 0.6414], ["C", "4c", 0.1717, 0.826, 0.6988], ["C", "4c", 0.2034, 0.745, 0.918], ["C", "4c", 0.204, 0.9115, 0.5335], ["C", "4c", 0.2018, 0.3313, 0.1986], ["C", "4c", 0.2331, 0.4153, 0.4134], ["C", "4c", 0.2337, 0.2463, 0.0324], ["P", "4c", 0.0904, 0.8119, 0.6152], ["O", "4c", 0.0468, 0.3102, 0.2803], ["O", "4c", 0.0622, 0.8104, 0.8672], ["O", "4c", 0.0692, 0.9472, 0.4236], ["O", "4c", 0.0931, 0.2089, 0.667]], "relaxed_in": "r²SCAN+rVV10", "starting_structure": "a measured one from the Crystallography Open Database"}, "values": {"band_gap_eV": 5.15, "gap_type": "indirect, but nearly direct", "valence_top_at": "zone-boundary point k = (0, 0, 0.5)", "conduction_bottom_at": "near k = (0.5, 0, 0.42)", "least_direct_gap_eV": 5.17, "least_direct_gap_at": "near k = (0.42, 0, 0.46)", "band_gap_with_spin_orbit_eV": 5.15, "least_direct_gap_with_spin_orbit_eV": 5.17}, "ground_state": {"method": "r²SCAN+rVV10", "program": "dft", "energy_above_hull_meV_per_atom": 160, "band_gap_eV": 4.36, "band_gap_with_spin_orbit_eV": 4.34, "magnetic_order": "none"}, "notes_on_the_results": {"notes": ["At their nearest, the two edges' k-points lie 0.16 Å⁻¹ apart."], "on_the_method": {"known_error": "In our tests on crystals other than halides to which it gave 4 to 6 eV, HSE06 missed 14 measured band gaps by 0.4 eV on average, nearly always too narrow, and 28 edges of absorption by as much, either way."}}, "run_times": {"this_property": ["HSE06 single point with band energies, 2 runs (49 atoms, 12 k-points): 45 s (bands at 3 k-points) and 58 s (bands at 7 k-points) on 16 vCPUs (AMD EPYC).", "HSE06+SOC single point with band energies (49 atoms, 12 k-points, bands at 3 k-points): 3.6 min on 32 vCPUs (AMD EPYC).", "Together these used 2.4 vCPU-hours."]}}